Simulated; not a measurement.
{"formula": "TiSnO4", "space_group": "Cmmm", "property": "point defect", "of": {"defect": "O vacancy", "site": ["O", "4j", 0, 0.1871, 0.5]}, "method": {"name": "HSE06 supercell at one k-point, with the atoms held where r²SCAN left them after a search in PBEsol, and corrected for its size", "program": "VASP 6.6.1, with our DFT code for the band gap and the permittivities, and pydefect 0.10.1 for the correction", "known_error": "Seven anion vacancies' levels were 0.5 eV from measured ones on average."}, "notes": ["VASP then ran HSE06 on four of the defect's structures and on the perfect cell, with the atoms held. Those are the states that were stable in r²SCAN or might become so, and the hybrid hasn't tested any other charge. The valence-band top is the perfect cell's highest level, moved by r²SCAN's step from its k-point to the true top, and the gap of 3.4 eV is HSE06's by our DFT code. These values leave out spin–orbit coupling, which hardly changes the ground state's gap.", "In such a compound of Ti, HSE06's gap may be too wide as well as too narrow, and the levels' depths err with it.", "The remaining notes are on the crystal's structure and ground state.", "The gap in r²SCAN is typically 20 to 30% too narrow, by our tests."], "caution": "Some of these results are doubtful; see the notes after them.", "values": {"host_band_gap_eV": 3.4, "stable_charges": [2, 0], "further_charges_may_be_stable": true, "transition_levels": [{"charges": "+2/0", "above_valence_band_eV": 2.82, "below_conduction_band_eV": 0.59}]}, "structure": {"cell": {"a": 6.619, "b": 6.643, "c": 3.071}, "sites": [["Ti", "2a", 0, 0, 0], ["Sn", "2c", 0.5, 0, 0.5], ["O", "4g", 0.2969, 0, 0], ["O", "4j", 0, 0.1871, 0.5]], "relaxed_in": "r²SCAN", "starting_structure": "a calculated one from the Materials Project"}, "ground_state": {"method": "r²SCAN", "program": "our DFT code", "energy_above_hull_meV_per_atom": 25, "magnetic_order": "none"}, "notes_on_the_results": {"notes": ["By its imaginary polar vibration the perfect crystal would distort at 0 K, and these numbers are for the undistorted form.", "Charges from +2 to 0 were calculated, in a supercell of 78 atoms whose images lie 9.9 Å apart. There, at one mean-value k-point, away from Γ, VASP relaxed seven defect structures with PBEsol, and then, with r²SCAN, the best at each charge that the defect held. A relaxation stops, often at its first step in the second functional, once it is predicted to gain under 4 meV more in the first or 8 meV in the second, and that gain is counted. One that runs out of steps may have up to 50 meV left. The size correction (after Kumagai and Oba) uses a static permittivity taken as 19 to over 200 by axis. In our DFT code's perturbation theory with r²SCAN a polar vibration is imaginary, at 105i cm⁻¹, so the crystal has no static permittivity of its own, and that vibration is taken as real and very soft. Of two sites it is on the one that is lowest at a charge of +2, by 1.07 eV in PBEsol. Its other charges were started only there, and on another site its levels may differ.", "As the Fermi level rises through the gap, the defect's charge goes from +2 to 0. (+2/0) lies 2.82 eV above the valence-band top and 0.59 eV below the conduction-band bottom. It takes more than one electron at once (negative U), and there the charge +1 lies 0.36 eV higher. No negative state was found to be stable in the gap.", "Counting from the valence-band top, the study from r²SCAN's energies, in the same gap, has (+2/0) at 2.69 eV.", "At a charge of +2, its 2 nearest Ti (at first 1.98 Å away) move about 0.3 Å outwards, and its nearest Sn (at first 2.08 Å away) moves about 0.25 Å outwards. At a charge of 0, its 2 nearest Ti (at first 1.98 Å away) move about 0.25 Å outwards, and its nearest Sn (at first 2.08 Å away) moves about 0.8 Å inwards.", "No run was made at a negative charge, since the search stops where PBEsol shows no level of the defect's own for more electrons, so such a state isn't ruled out."]}, "run_times": {"this_property": ["Our DFT code, r²SCAN single point (6 atoms, 128 k-points): 4 s on 4 vCPUs (Intel Xeon 6975P-C).", "Our DFT code, HSE06 single point (6 atoms, 128 k-points): 7 s on 16 vCPUs (Intel Xeon).", "Our DFT code, r²SCAN single point with band energies (6 atoms, 250 k-points, bands at 4 k-points): 3 s on 4 vCPUs (AMD EPYC 9R45).", "Our DFT code, r²SCAN DFPT Γ-point phonons, permittivity and Born charges with their ground state (6 atoms, 192 k-points, further k-points of its own for the field's response): 20 s on 4 vCPUs (Intel Xeon 6975P-C).", "pydefect, finite-size charge corrections, 13 runs: 3 to 6 s each on 4 vCPUs, summing to 53 s.", "Its runs, timed or not, include those on the perfect crystal, and the semilocal search for the defect's structures."]}}